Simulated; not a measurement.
{"formula": "Mg5Ag4Zn", "space_group": "P4/mmm", "property": "plasma frequency and Fermi velocity", "method": {"name": "r²SCAN", "program": "The DFT code and BoltzTraP2 26.3.1", "known_error": "In our tests on 28 metals, its plasma frequencies missed the measured ones by 13% in the median and were mostly too high, most of all in the magnets Fe and FeSn, at 1.7 and 2.6 times the measured."}, "notes": ["BoltzTraP2 interpolated the bands from 5046 irreducible k-points. The sums over the Fermi surface are at 300 K, without spin–orbit coupling. The plasma frequency is Drude's, unscreened. All electrons are taken to have one mean free path λ, which isn't calculated. Correlations that make electrons heavier are left out."], "values": {"plasma_frequency_eV": 7.45, "rms_fermi_velocity_1e5_m_per_s": 12.0, "resistivity_times_mean_free_path_1e-16_ohm_m2": 11.0, "lowest_plasma_frequency_eV": 6.96, "highest_plasma_frequency_eV": 7.68, "resistivity_times_mean_free_path_along_best_axis_1e-16_ohm_m2": 10.4, "resistivity_times_mean_free_path_along_worst_axis_1e-16_ohm_m2": 12.7}, "structure": {"cell": {"a": 3.292, "c": 16.501}, "sites": [["Mg", "1a", 0, 0, 0], ["Mg", "2g", 0, 0, 0.2012], ["Mg", "2g", 0, 0, 0.4017], ["Ag", "2h", 0.5, 0.5, 0.1011], ["Ag", "2h", 0.5, 0.5, 0.3022], ["Zn", "1d", 0.5, 0.5, 0.5]], "relaxed_in": "r²SCAN", "starting_structure": "a calculated one from the Alexandria database"}, "ground_state": {"method": "r²SCAN", "program": "dft", "energy_above_hull_meV_per_atom": 12, "magnetic_order": "none"}, "notes_on_the_results": {"notes": ["The plasma frequency is 7.68 eV in the ab plane and 6.96 along c, with a root mean square of 7.45. On their own k-mesh, these sums have 0.26 states per eV and atom at the Fermi level.", "The resistivity times λ is 10.4 × 10⁻¹⁶ Ω m² in the ab plane and 12.7 along c, with a harmonic mean of 11.0."]}, "run_times": {"this_property": ["r²SCAN single point with band energies (10 atoms, 288 k-points, bands at 56 k-points): 20 s on 4 vCPUs (AMD EPYC).", "r²SCAN single point with band energies, 15 runs (10 atoms, 288 k-points): from 9 s (bands at 128 k-points) to 33 s (bands at 320 k-points) on 16 vCPUs, summing to 5.0 min.", "BoltzTraP2, band interpolation and Boltzmann transport, 5 runs (10 atoms, 7 bands): from 18 s (56 irreducible k-points) to 57 s (1,890 irreducible k-points) on 4 vCPUs (AMD EPYC), summing to 2.5 min.", "BoltzTraP2, band interpolation and Boltzmann transport (10 atoms, 7 bands, 5,046 irreducible k-points): 2.5 min on 32 vCPUs (Intel Xeon).", "Together these used 2.8 vCPU-hours."]}}